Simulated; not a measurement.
{"formula": "Ca3Zn2In9", "space_group": "Immm", "property": "relaxed structure and formation energy", "method": {"name": "r²SCAN", "program": "dft", "known_error": "On alloys and other crystals with few anions or none in our tests, it missed measured formation enthalpies by 0.05 eV per atom and volumes by 1.5% on average. Its competing phases and elements may have used any of our builds. Put on one zero, their energies agreed within 0.13 meV per atom in nine of ten, but about one magnetic run in fifty ended in another state."}, "notes": ["The hull is built from a list of measured and predicted phases of these elements, in the same method. Most of those were relaxed by a learned potential and then loosely by DFT, which in a few left the potential's cell as it was.", "The states at the Fermi level are averaged over about 0.1 eV.", "A label such as Ca1 counts that element's sites, in the structure's order.", "The formation energy is relative to fcc Ca, hcp Zn and tetragonal In.", "Our list of phases has no other structure of this formula, so none was compared."], "structure": {"cell": {"a": 4.696, "b": 10.998, "c": 13.518}, "sites": [["Ca", "2a", 0, 0, 0], ["Ca", "4i", 0, 0, 0.3063], ["Zn", "4h", 0, 0.1775, 0.5], ["In", "2d", 0.5, 0, 0.5], ["In", "8l", 0, 0.2867, 0.1458], ["In", "8l", 0, 0.3692, 0.3575]], "relaxed_in": "r²SCAN", "before_relaxation": {"source": "a calculated one from the Alexandria database", "space_group": "Immm", "cell": {"a": 4.754, "b": 11.287, "c": 13.396}, "sites": [["Ca", "2a", 0, 0, 0], ["Ca", "4i", 0, 0, 0.3039], ["Zn", "4h", 0, 0.1697, 0.5], ["In", "2d", 0.5, 0, 0.5], ["In", "8l", 0, 0.2857, 0.1457], ["In", "8l", 0, 0.3694, 0.3611]]}}, "values": {"formation_energy_eV_per_atom": -0.337, "energy_above_hull_meV_per_atom": 55, "cohesive_energy_eV_per_atom": 2.54, "band_gap_eV": 0.0, "states_at_fermi_level_per_eV_per_atom": 0.35, "unenhanced_sommerfeld_coefficient_mJ_per_K2_per_mol_of_atoms": 0.83, "density_g_per_cm3": 6.11, "volume_Å3_per_atom": 24.94, "magnetic_order": "none", "dimensions_of_bonding": 3, "is_polar": false, "nearest_neighbours_Å": {"Zn–In": 2.86, "In–In": 2.88, "Ca–Zn": 3.27, "Ca–In": 3.36}, "neighbours": {"Ca1": "12 In (8 at 3.36 and 4 at 3.72 Å) and 2 Ca at 4.14 Å", "Ca2": "2 Zn at 3.27 Å, 14 In at 3.38 to 4.12 Å and 1 Ca at 4.14 Å", "Zn": "8 In (2 at 2.86, 2 at 3.05 and 4 at 3.09 Å) and 2 Ca at 3.27 Å", "In1": "4 Zn at 3.05 Å, 4 In at 3.06 Å and 4 Ca at 3.52 Å [cuboctahedron]", "In2": "4 In (2 at 2.91, 1 at 3.00 and 1 at 3.06 Å), 2 Zn at 3.09 Å and 4 Ca (2 at 3.38, 1 at 3.72 and 1 at 3.83 Å) [2 more In at 3.76 Å]", "In3": "1 Zn at 2.86 Å, 4 In (1 at 2.88, 2 at 2.91 and 1 at 3.00 Å) and 4 Ca (2 at 3.36 and 2 at 3.53 Å)"}, "shortest_distances_of_other_pairs_Å": {"Zn–Zn": 3.9}, "lowest_mixture_of_other_formulas": [{"formula": "CaIn2", "space_group": "P6_3/mmc", "share_of_atoms": 0.609, "formation_energy_eV_per_atom": -0.594, "structure_is_from": "the Materials Project"}, {"formula": "In", "share_of_atoms": 0.237}, {"formula": "Ca4Zn51", "space_group": "R-3", "share_of_atoms": 0.154, "formation_energy_eV_per_atom": -0.196, "structure_is_from": "the Materials Project"}], "energy_above_that_mixture_meV_per_atom": 55}, "notes_on_the_results": {"notes": ["DFT reaches this structure both by itself and after a learned potential has taken the relaxation's first steps. No distortion of lower symmetry was looked for, except any that an order of spins or orbitals brings, so the crystal may be unstable against one.", "No moments survive from a start with parallel spins."]}, "run_times": {"relaxation_and_ground_state": ["The learned potential PET-MAD, first guess at the structure, which DFT may not use (14 atoms): 12 s on 4 vCPUs (AMD EPYC).", "r²SCAN single point, 3 runs (14 atoms): from 21 s (96 k-points, light settings) to 32 s (24 k-points, spin-polarised) on 4 vCPUs (Intel Xeon), summing to 83 s.", "r²SCAN single point, 2 runs (14 atoms): 7 s (96 k-points, spin-polarised, light settings) and 9 s (288 k-points) on 16 vCPUs (AMD EPYC).", "r²SCAN relaxation, 2 runs (14 atoms, 135 k-points): 21 s (5 steps) and 25 s (6 steps) on 16 vCPUs (Intel Xeon).", "r²SCAN relaxation (14 atoms, 40 k-points, 5 steps): 30 s on 4 vCPUs (Intel Xeon).", "r²SCAN single point with band energies (14 atoms, 135 k-points, bands at 114 k-points): 33 s on 16 vCPUs (Intel Xeon).", "Together these used 34 vCPU-minutes."]}}